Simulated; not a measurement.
{"title": "A matched pair for the selective deposition of HfO₂: HfCl₄, with aniline as the inhibitor, on Ru(10-10) and on SiO₂", "precursor": "HfCl₄ [hafnium tetrachloride]", "inhibitor": "aniline", "series": ["Selective deposition: HfCl₄ [hafnium tetrachloride], after aniline, on two surfaces. The first is each member in turn, and the second is amorphous SiO₂ with 4.1 OH per nm²"], "method": "Plane-wave PAW DFT, on periodic slabs. Learned potentials quenched any glass and proposed the poses and paths, and r²SCAN+rVV10 refined the lowest, so it gives the structures, bond lengths and charges. The other functionals' energies are single points on those structures, with hybrids only where the slab has a gap. A lower pose or path may exist, and only a few sorts of first reaction were searched. On a layer those were up to three sorts at what is left of the surface, and one attack on the inhibitor.", "known_errors": "Such calculations failed our test of whether they predict a measured selectivity. A kinetic rule, which we fixed beforehand, turned their energies into a call of growth on one surface, on the other, or with no selectivity. It was right for 22 of 50 published cases (44%), where always saying “no selectivity” is right for 25. Of the 25 selective cases it got 6 and had 3 backwards, and it called 9 of the other 25 selective. Where all the functionals agreed it was right for 19 of 38. On 24 further cases it got 11, as does that same guess. This tests the slabs, the energies and that rule together, and says nothing of any one energy's accuracy. The simpler comparisons of rates that are given here weren't tested themselves, and neither they nor the methods' agreement should be read as a forecast of whether or where a film grows. Each surface is one small, ideal patch, which is taken to stay as it is. A rate is that of the most reactive site that was found, however scarce, so a face with few such sites can seem as reactive as one with many. Steps, grain boundaries, dirt, later reactions, the precursor's decomposition in the gas and the growth of nuclei are left out, so a ratio of first steps' rates isn't a film's selectivity. This method's transition states missed our check against measurements: r²SCAN+rVV10 put 18 of 19, mostly of small molecules on silicon and metals, lower against the gas than experiments do, and was off by 0.38 eV on average (76% of their mean size, or 3.7 decades in a rate at 250 °C), and rev-vdW-DF2 by 0.30 eV (59%). A second check judged r²SCAN+rVV10's mean errors by pass marks that we fixed beforehand. Its measurements are mostly of small molecules, and its desorptions mostly of weakly bound ones, near 200 K. The 55 free-energy barriers to desorption from metals were 22% off, mostly too high, which passes, but is no better than guessing one value for all (rev-vdW-DF2 was 30% off, mostly too low, and misses). Without Au and Ag r²SCAN+rVV10's error is 32%, which would miss. The 31 on bare oxides and graphite were 18% off, which passes (rev-vdW-DF2 was 29% off, and misses). The 20 prefactors of desorption were 1.5 decades off, mostly too high, which only just passes, but is no better than guessing one value for all. The 16 free-energy barriers to a first reaction on metals were 26% off, mostly too low, which misses (rev-vdW-DF2 was 26% off, mostly too low, and misses). The 14 free-energy barriers to a layer's decomposition on metals were 51% off, mostly too high, which misses, and is no better than guessing one value for all (rev-vdW-DF2 was 50% off, and misses). The worst was four times too high, in a perfect layer that left its fragments no free site, and 3 more layers gave no value. The 10 chances that a precursor reacts at a collision were 4.2 decades off, too high in 8, which misses, and is no better than guessing one value for all (rev-vdW-DF2 was 4.0 decades off, too high in 8, and misses). About half of those references are our estimates from the dose that saturates a face, whereas the calculation is for its best site. The 12 chances that H₂ or CH₄ reacts at a collision with a metal were 1.6 decades off, too high in 12, which passes (rev-vdW-DF2 was 1.0 decades off, too high in 10, and passes). The 43 full layers' densities were 27% off, which misses. On metals the outcome was right for 42 of 43 molecules that react on heating, and 18 of 27 that leave whole, which misses. Another 5 of its slowest cases hadn't ended. No rate was checked for a precursor of Mo, Ru or Hf, on a native oxide, or for any precursor on a layer. The SiO₂ slab isn't in its lowest form. The values here count from the slab as it was prepared, unless they say otherwise.", "definitions": "Energies are electronic ones, in eV, with no zero-point term. A binding energy, a top and a reaction energy count from the surface and the molecule apart, and are negative where they lie lower. A reaction's top is its highest saddle, or what stands in for one, and its products may lie higher still. Its barrier is that top above the whole molecule's bound state, as it's given. No barrier was searched between that state and the gas or a path's start, so the desorption barrier is taken as the binding's size. A reaction's values are those of the site where its path was followed, and its product may lie lower at another. A table of the fastest reaction's rates takes each method's own fastest at each temperature. But on a layer each reaction's way in from the gas was followed too, and gives the top where it's the harder step. A star marks what is bound to the surface, and ·H a molecule or ligand that has taken up a hydrogen.", "rates": {"about": "Rates are by transition-state theory, from each named method's energies on r²SCAN+rVV10's structures, with a value for each temperature. The spread is the range of the methods' logarithms. rev-vdW-DF2 and optB88-vdW are close kin, so their agreement shows little. Gases are ideal, with their translation, rigid rotation, symmetry number and spin. Calculated vibrations are r²SCAN+rVV10's harmonic ones, of the whole molecule and of the surface's light atoms that it engages. A small imaginary one counts as real, and any under 50 cm⁻¹ is raised to that. Vibrations from the clean face are r²SCAN+rVV10's harmonic ones for the same sort of state without the inhibitor, so they leave out any entropy that crowding takes. Estimated vibrations come from a rule of ours, which turns a gas's rigid motions into soft vibrations and is fitted to calculated ones, so their prefactors are only typical ones. On 919 calculated states, most of them outside that fit, it misses the free energy's thermal part by 12% on average (about 13-fold in a rate at 280 °C), and by far more with bulky ligands, so it's shifted to match a like calculated state where there is one. Every site is taken to cover 0.2 nm², to match the calculated one, to ignore its neighbours and to trap each molecule that strikes it while it's empty. Desorption follows from that by detailed balance. “At once” marks a constant over kT/h, about 10¹³ s⁻¹, where this theory fails and no spread is given. A reaction's rate is how fast an unreacted site is converted for good, if that were its only reaction. A product can fall back until its by-product leaves, or until a further step uses it up, which is assumed to take a second. Only the time that a site spends unreacted is counted, so a rate can exceed that step's. An H atom that splits off an arriving molecule on a metal is assumed not to return. The rate includes the wait for a molecule, so it can't exceed the collisions, and methods that all reach that limit may still differ on the barrier. Tunnelling, other conformers and a weakly bound molecule's free gliding are left out, so the spread isn't the whole error. These are single steps on an ideal face, and not rates of growth.", "celsius": [150, 250, 350], "pressures_Pa": {"precursor": 10, "inhibitor": 100}}, "surfaces": {"Ru(10-10)": {"is": "bare Ru(10-10)", "note": "In r²SCAN+rVV10 this slab is slightly lower with weak magnetic moments, which are probably an artefact of the functional.", "work_function_eV": {"r²SCAN+rVV10": 4.86}}, "SiO₂": {"is": "amorphous SiO₂ with 4.1 OH per nm²", "note": "This is one patch of 1.5 nm² of one glass, whose sites differ from each other and from other patches'. It has strained small rings, and hollows about 5 Å deep.", "slab's_band_edges_from_the_vacuum_eV": {"r²SCAN+rVV10": {"highest_filled": -8.15, "lowest_empty": -1.93}, "HSE06-D3(BJ)": {"highest_filled": -9.09, "lowest_empty": -1.75}}}}, "precursor_on_the_clean_surfaces": {"Ru(10-10)": {"cell": "0.92 nm², 64 atoms before the gas, 3×3 k-points and 510 eV", "whole_molecule": {"held_by": "5 bonds between its Hf and the face's Ru and 4 bonds between its Cl and the face's Ru", "shortest_distances_Å": {"its Hf to the face's Ru": 2.56, "its Cl to the face's Ru": 2.43}, "its_most_stretched_bond": "Hf–Cl, by 9%", "bader_charge_of_the_bound_molecule_e": -0.34, "binding_energy_eV": {"r²SCAN+rVV10": -4.35, "rev-vdW-DF2": -3.94, "optB88-vdW": -3.86, "spread": "0.49 eV (11%)"}, "vibrations": "calculated", "desorption": {"log10_prefactor_per_second_at_250_C": 17.6, "log10_rate_constant_per_second": {"r²SCAN+rVV10": [-33.0, -23.3, -16.8], "rev-vdW-DF2": [-28.1, -19.3, -13.4], "optB88-vdW": [-27.2, -18.6, -12.8], "spread": [5.8, 4.7, 4.0]}}}, "fastest_reaction_by_r²SCAN+rVV10_at_250_C": {"equation": "HfCl₄ → HfCl₃* + Cl*", "doubts": ["Some of these results are doubtful; see the notes after them."], "sort": "scission of its Hf–Cl bond", "lengths_at_its_top_Å": {"Hf–Cl, parting": 3.27}, "bader_charge_of_the_gas's_atoms_at_its_end_e": -0.36, "vibrations": "calculated", "log10_prefactor_per_second_at_250_C": 12.8, "notes_on_the_results": {"doubts": ["By r²SCAN+rVV10 at 250 °C its product mostly falls back, so its rate rests on the assumed further step, and would be higher if that is quicker, as when its parts move apart on the metal or one of them desorbs."]}}}, "SiO₂": {"cell": "1.45 nm², 101 atoms before the gas, 1×1 k-points and 540 eV", "whole_molecule": {"held_by": "2 bonds between its Hf and the face's O and 2 hydrogen bonds between its Cl and the face's H", "shortest_distances_Å": {"its Hf to the face's O": 2.32, "its Cl to the face's H": 2.36}, "its_most_stretched_bond": "Hf–Cl, by 6%", "bader_charge_of_the_bound_molecule_e": -0.04, "binding_energy_eV": {"r²SCAN+rVV10": -1.32, "rev-vdW-DF2": -1.03, "optB88-vdW": -1.28, "HSE06-D3(BJ)": -1.36, "ωB97M-V": -1.44, "spread": "0.41 eV (31%)"}, "vibrations": "calculated", "desorption": {"log10_prefactor_per_second_at_250_C": 17.4, "log10_rate_constant_per_second": {"r²SCAN+rVV10": [3.0, 5.7, 7.6], "rev-vdW-DF2": [6.4, 8.5, 9.9], "optB88-vdW": [3.5, 6.2, 8.0], "HSE06-D3(BJ)": [2.5, 5.4, 7.3], "ωB97M-V": [1.6, 4.6, 6.7], "spread": [4.8, 3.9, 3.2]}}}, "fastest_reaction_by_r²SCAN+rVV10_at_250_C": {"equation": "O–H* + HfCl₄ → O–HfCl₃* + HCl", "sort": "exchange of its Cl with the face's O–H", "lengths_at_its_top_Å": {"O–H, parting": 1.39, "H–Cl, forming": 1.43, "Hf–O, forming": 2.1}, "reaction_energy_with_the_by_product_in_the_gas_eV": {"r²SCAN+rVV10": -0.56, "rev-vdW-DF2": -0.43, "optB88-vdW": -0.59, "HSE06-D3(BJ)": -0.66, "ωB97M-V": -0.67, "spread": "0.24 eV (43%)"}, "desorption_barrier_of_the_by_product_eV": {"r²SCAN+rVV10": 0.5, "rev-vdW-DF2": 0.4, "optB88-vdW": 0.49, "HSE06-D3(BJ)": 0.43, "ωB97M-V": 0.49, "spread": "0.10 eV (20%)"}, "vibrations": "calculated", "log10_prefactor_per_second_at_250_C": 12.5}}}, "inhibitor_on_the_clean_surfaces": {"Ru(10-10)": {"cell": "0.92 nm², 64 atoms before the gas, 3×3 k-points and 510 eV", "whole_molecule": {"held_by": "6 bonds between its C and the face's Ru and 1 bond between its N and the face's Ru", "shortest_distances_Å": {"its C to the face's Ru": 2.14, "its N to the face's Ru": 2.16}, "its_most_stretched_bond": "C–C, by 6%", "bader_charge_of_the_bound_molecule_e": -0.43, "binding_energy_eV": {"r²SCAN+rVV10": -3.16, "rev-vdW-DF2": -2.88, "optB88-vdW": -2.62, "spread": "0.54 eV (17%)"}, "vibrations": "calculated", "desorption": {"log10_prefactor_per_second_at_250_C": 19.3, "log10_rate_constant_per_second": {"r²SCAN+rVV10": [-18.2, -11.0, -6.2], "rev-vdW-DF2": [-14.9, -8.3, -3.9], "optB88-vdW": [-11.8, -5.8, -1.8], "spread": [6.4, 5.2, 4.4]}}}, "fastest_reaction_by_r²SCAN+rVV10_at_250_C": {"equation": "aniline → C₆H₆N* + H*, by C–H scission", "sort": "scission of one of its C–H bonds", "lengths_at_its_top_Å": {"C–H, parting": 1.51}, "bader_charge_of_the_gas's_atoms_at_its_end_e": -0.89, "vibrations": "calculated", "log10_prefactor_per_second_at_250_C": 13.1}, "other_reactions": [{"equation": "aniline → NHPh* + H*, by N–H scission", "doubts": ["Some of these results are doubtful; see the notes after them."], "notes_on_the_results": {"doubts": ["Its reaction energy is that of a lower form of the product, to which no way was calculated."]}}]}, "SiO₂": {"cell": "1.45 nm², 101 atoms before the gas, 1×1 k-points and 540 eV", "whole_molecule": {"held_by": "1 hydrogen bond between its N and the face's H", "shortest_distances_Å": {"its N to the face's H": 1.73}, "bader_charge_of_the_bound_molecule_e": 0.11, "binding_energy_eV": {"r²SCAN+rVV10": -1.13, "rev-vdW-DF2": -1.03, "optB88-vdW": -1.3, "HSE06-D3(BJ)": -1.16, "ωB97M-V": -1.17, "spread": "0.27 eV (24%)"}, "vibrations": "calculated", "desorption": {"log10_prefactor_per_second_at_250_C": 17.4, "log10_rate_constant_per_second": {"r²SCAN+rVV10": [5.1, 7.5, 9.0], "rev-vdW-DF2": [6.3, 8.5, 9.9], "optB88-vdW": [3.1, 5.8, 7.7], "HSE06-D3(BJ)": [4.7, 7.2, 8.8], "ωB97M-V": [4.7, 7.1, 8.7], "spread": [3.2, 2.7, 2.2]}}}, "fastest_reaction_by_r²SCAN+rVV10_at_250_C": {"equation": "OH* + aniline → NHPh* + H₂O", "doubts": ["Some of these results are doubtful; see the notes after them."], "sort": "condensation of its N–H with the face's O–H group", "lengths_at_its_top_Å": {"N–H, parting": 1.34, "O–H, parting": 1.34, "Si–N, forming": 1.85, "H–O, forming": 1.18}, "desorption_barrier_of_the_by_product_eV": {"r²SCAN+rVV10": 0.5, "rev-vdW-DF2": 0.38, "optB88-vdW": 0.46, "HSE06-D3(BJ)": 0.39, "ωB97M-V": 0.47, "spread": "0.12 eV (24%)"}, "vibrations": "calculated", "log10_prefactor_per_second_at_250_C": 11.8, "notes_on_the_results": {"doubts": ["An approximate top stands in for its transition state, so its rate is rough.", "Its top is a saddle that a separate search of ours found, and wasn't converged again here."]}}, "other_reactions": [{"equation": "aniline → NHPh* + H*, by N–H scission, opening one of the face's Si–O bonds", "r²SCAN+rVV10": {"reaction_energy_eV": -0.46}, "notes_on_the_results": {"doubts": ["At 250 °C its product mostly falls back."]}}]}}, "inhibitor_layers": {"Ru(10-10)": {"form": "a layer of C₆H₆N from aniline, held by C–Ru and N–Ru bonds (aniline → C₆H₆N* + ½ H₂)", "molecules_in_the_cell": 3, "molecules_per_nm2": 3.3, "height_Å": 3.7, "bonds_to_the_face": {"N–Ru": {"for_each_molecule": 1.3, "mean_Å": 2.07}, "C–Ru": {"for_each_molecule": 4.0, "mean_Å": 2.23}}, "share_of_the_face_hidden_from_above": 0.98, "widest_opening_from_above_Å": 0.4, "widest_opening_with_one_missing_Å": 3.5, "energy_of_adding_the_first_eV": {"r²SCAN+rVV10": -3.13, "rev-vdW-DF2": -2.96, "optB88-vdW": -2.72, "spread": "0.41 eV (13%)"}}, "SiO₂": {"form": "a layer of C₆H₆N from aniline, held by N–Si bonds, in place of some of the face's OH (aniline + OH* → C₆H₆N* + H₂O)", "molecules_in_the_cell": 5, "molecules_per_nm2": 3.4, "height_Å": 3.9, "bonds_to_the_face": {"N–Si": {"mean_Å": 1.7}}, "hydrogen_bonds": {"the face's O–H to its N": {"for_each_molecule": 0.2, "mean_Å": 1.78}, "its N–H to the face's O": {"for_each_molecule": 0.2, "mean_Å": 2.17}}, "share_of_the_face_hidden_from_above": 0.81, "widest_opening_from_above_Å": 3.2, "widest_opening_with_one_missing_Å": 4.3, "energy_of_adding_the_first_eV": {"r²SCAN+rVV10": 0.11, "rev-vdW-DF2": 0.12, "optB88-vdW": -0.07, "HSE06-D3(BJ)": -0.05, "ωB97M-V": 0.0, "spread": "0.19 eV (173%)"}, "notes_on_the_results": {"doubts": ["By r²SCAN+rVV10 this form wouldn't be taken up in 100 s at 100 Pa and then stay for a second, between 100 and 300 °C, so the layer may not form.", "At 200 °C, with the inhibitor at 100 Pa and what it gives off at 0.1 Pa, this layer's free energy is about 0.4 eV a cell above that of a layer of 1 molecule, by r²SCAN+rVV10 and a lone molecule's thermal terms. So it would fill only with more of the inhibitor, or less of that gas."]}}}, "precursor_on_a_full_layer": {"SiO₂": "It wasn't calculated, since this layer isn't shown to stay at any of these temperatures, by any of the methods."}, "precursor_on_a_layer_with_one_molecule_missing": {"Ru(10-10)": {"cell": "0.92 nm², with 90 atoms in the slab and its layer, 3×3 k-points and a cutoff of 510 eV", "not_searched": ["No further reaction was searched, since in the learned potential the precursor reacts freely with the face itself."], "whole_molecule": {"held_by": "bonding of its Hf to an inhibitor's N, bonding of its Cl to the face's Ru and hydrogen bonding of its Cl to an inhibitor's H", "shortest_distances_Å": {"its Cl to an inhibitor's H": 2.49, "its Cl to the face's Ru": 2.52, "its Hf to an inhibitor's N": 2.21}, "height_of_its_Hf_above_the_undisturbed_layer's_highest_heavy_atom_Å": 1.6, "bader_charge_of_the_bound_molecule_e": -0.09, "binding_energy_eV": {"r²SCAN+rVV10": -1.72, "rev-vdW-DF2": -1.43, "optB88-vdW": -1.6, "spread": "0.29 eV (17%)"}, "vibrations": "estimated", "desorption": {"log10_prefactor_per_second_at_250_C": 17.9, "log10_rate_constant_per_second": {"r²SCAN+rVV10": [-1.9, 1.9, 4.4], "rev-vdW-DF2": [1.5, 4.7, 6.8], "optB88-vdW": [-0.5, 3.0, 5.4], "spread": [3.4, 2.8, 2.4]}}}, "fastest_reaction_by_r²SCAN+rVV10_at_250_C": {"equation": "HfCl₄ → HfCl₃* + Cl*", "sort": "scission of its Hf–Cl bond", "lengths_at_its_top_Å": {"Hf–Cl, parting": 3.55}, "vibrations": "from the clean face and estimated", "log10_prefactor_per_second_at_250_C": 13.1}}, "SiO₂": "It wasn't calculated, since this layer isn't shown to stay at any of these temperatures, by any of the methods."}, "comparison": {"about": "These are calculated steps on ideal slabs, and no forecast of whether or where a film grows, even where the methods agree. A rule that we built on such steps called 22 of 50 published cases of selective deposition rightly (44%), where always saying “no selectivity” gets 25. What follows comes from the same states as the rates above. The precursor's uptake is how often an empty site gains it for at least a second. Where the bound molecule stays that long, every collision is assumed to count, less any that a calculated saddle before that state turns back. Otherwise it's the collisions times the chance of its likeliest reaction that leaves its central atom there. It has a range where a product can fall back or carry that atom off, or where the whole molecule, if it ignored its neighbours, would fill most sites but leaves within a second, as the further step that uses that state up takes a second or no time. Where r²SCAN+rVV10 has a by-product leave within that second, its calculated exit is the further step, and gives no range. By our own criterion the inhibitor stays where a lone molecule takes the layer's form within 100 s at 100 Pa, and then can't return to the gas within a second. A form that loses an H to a metal, or an acidic one to a bare metallic nitride's N or a metal's adsorbed O (whose hop to the metal is assumed), stays instead unless it's over 0.2 eV uphill in free energy, with that H adsorbed or gone as H₂ at 0.1 Pa, and always where we lack the H's energy. The layer is then taken to be complete, unless heat removes one of its molecules, or takes one over the top of a scission on a metal (other than a β hydrogen's), within a second, which may only thin it, and the precursor then has no rate. Nor has it where a form that wouldn't last crosses such a top, or loses one of two fragments other than H, sooner than it returns to the gas. Otherwise, where no form stays the surface is taken to be clean, though a few molecules may still break there, and where only another form does, whose layer wasn't calculated, the precursor has no rate. A layer is full by our own cut-off on what a further molecule gains, and a missing molecule's site is as it was before the inhibitor came. Further bonds, cross-links and reactions of a molecule's leftover ligands are left out, and only a few sorts of loss were searched. A form that has given off a by-product is assumed not to return, though on a hydroxylated oxide it might, by taking a neighbouring OH's proton.", "the_inhibitor's_fate": {"Ru(10-10)": {"note": "These leave out its decomposition, which has no calculated rate.", "r²SCAN+rVV10": ["stays unless it decomposes", "stays unless it decomposes", "stays unless it decomposes"], "rev-vdW-DF2": ["stays unless it decomposes", "stays unless it decomposes", "stays unless it decomposes"], "optB88-vdW": ["stays unless it decomposes", "stays unless it decomposes", "stays unless it decomposes"]}, "SiO₂": {"r²SCAN+rVV10": ["reacts too slowly to stay", "reacts too slowly to stay", "reacts too slowly to stay"], "rev-vdW-DF2": ["reacts too slowly to stay", "reacts too slowly to stay", "reacts too slowly to stay"], "optB88-vdW": ["reacts too slowly to stay", "reacts too slowly to stay", "reacts too slowly to stay"], "HSE06-D3(BJ)": ["reacts too slowly to stay", "reacts too slowly to stay", "reacts too slowly to stay"], "ωB97M-V": ["reacts too slowly to stay", "reacts too slowly to stay", "reacts too slowly to stay"]}}, "log10_of_the_precursor's_uptake_on_Ru(10-10)_over_that_on_SiO₂": {"without the inhibitor": {"r²SCAN+rVV10": [0.0, 0.0, 0.0], "rev-vdW-DF2": [0.1, 0.4, 1.0], "optB88-vdW": [0.0, 0.0, 0.1], "spread": [0.1, 0.4, 1.0]}}, "at_250_C": {"the inhibitor": "By r²SCAN+rVV10, on Ru(10-10) the inhibitor stays unless it decomposes, and on SiO₂ it reacts too slowly to stay. On Ru(10-10) the layer's form comes from scission of its N–H bond, but a lone molecule mostly reacts by scission of one of its C–H bonds, from which no way to that form was calculated. On Ru(10-10) no rate is given for the layer's loss by heat or H₂O. On SiO₂ the inhibitor would react in about 10^4.9 s, so a longer dose or a slightly lower barrier would leave some of it. On SiO₂ the inhibitor's own barrier is rough, as its top is no saddle.", "without the inhibitor": "By r²SCAN+rVV10, on Ru(10-10) the precursor binds by 4.4 eV and stays, and is assumed to be taken up at every collision, which is an upper limit, as any barrier on its way in is left out. On SiO₂ the precursor is taken up by reacting (O–H* + HfCl₄ → O–HfCl₃* + HCl), at about 10^4 s⁻¹. Its calculated uptake is within tenfold on the two by all 3 methods. It's over 1 s⁻¹ on both by all 3 methods."}}, "run_times": {"about": "Measured hours of all the calculations that this pair draws on, most of which other records share. A card is a GPU.", "programs": ["dft", "dft", "PET-MAD-S 1.6.0", "simple-dftd3 1.7"], "r²SCAN+rVV10": {"core_hours": 1515.65}, "rev-vdW-DF2": {"core_hours": 91.81}, "optB88-vdW": {"core_hours": 76.76}, "HSE06-D3(BJ)": {"core_hours": 2.75, "card_hours": 0.1}, "ωB97M-V": {"core_hours": 6.97, "card_hours": 0.2}, "searches, and other runs": {"core_hours": 235.85, "card_hours": 0.2}}}